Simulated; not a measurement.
{"formula": "PdSbTe", "space_group": "P2_1/c", "property": "optical response and colour of a metal", "method": {"name": "r²SCAN+rVV10", "program": "dft", "known_error": "In our tests on 21 metals, its reflectance near 633 nm missed the measured one by 4 percentage points in the median, but by 19 to 28 in copper, TiN and AuAl₂, and in an earlier test by 38 in VN."}, "notes": ["The spectrum is that of independent particles, without local fields or spin–orbit coupling. The free electrons' damping isn't calculated, but taken as 0.1 eV. The transitions between bands are smeared by 0.1 eV, and their lifetimes, which would smooth peaks and dips, are left out.", "A reflectance is a flat surface's at normal incidence, and the colour is that of its mirror reflection in daylight. They and ε are means over polarisations. The film is free-standing and has that mean ε, and the sunlight is AM1.5G. The sphere is far smaller than the wavelength, and a value for a range is a mean over photon energy.", "The lowest plasmon is taken as the first energy at which ε₁ rises through zero with an ε₂ under 2, or under 5 if that zero is sharp. The strongest peak of energy loss can lie far higher. Over 8 eV ε₁ often grazes zero, so the plasmon can be many eV wide, and another zero could have counted. Its energy hasn't been tested against measurement."], "caution": "The crystal's structure or ground state is in some doubt; see the notes after the results.", "structure": {"cell": {"a": 6.849, "b": 6.569, "c": 6.814, "beta": 104.88}, "sites": [["Pd", "4e", 0.2468, 0.005, 0.2535], ["Sb", "4e", 0.1365, 0.1313, 0.8636], ["Te", "4e", 0.3535, 0.629, 0.1507]], "relaxed_in": "r²SCAN+rVV10", "starting_structure": "a calculated one from the Alexandria database"}, "values": {"unscreened_plasma_energy_of_free_electrons_eV": 3.82, "least_unscreened_plasma_energy_over_polarisations_eV": 3.23, "polarisation_of_plasmon_and_onset": "in the direction in which the crystal conducts best", "lowest_plasmon_eV": 16.47, "interband_onset_eV": null, "reflectance_percent": {"450 nm": 56, "550 nm": 57, "633 nm": 54, "650 nm": 54}, "permittivity_at_633_nm": {"ε1": 3.6, "ε2": 23}, "interband_ε2": {"0.5 eV": 58, "0.75 eV": 31, "1 eV": 23, "1.25 eV": 22, "1.5 eV": 22, "2 eV": 23, "3 eV": 15, "5 eV": 5.8}, "colour_CIELAB": {"L*": 80, "a*": -1, "b*": 0, "C*": 1}, "sunlight_absorbed_by_an_opaque_piece_percent": 43, "daylight_through_a_10_nm_film_percent": 19, "width_of_hyperbolic_range_eV": 0.0, "absorption_of_a_small_sphere_in_water_um2_per_um3": {"400 to 700 nm": 14, "700 to 1350 nm": 5.6}, "mean_interband_ε2_from_800_to_2500_nm": 28}, "ground_state": {"method": "r²SCAN+rVV10", "program": "dft", "energy_above_hull_meV_per_atom": 22, "magnetic_order": "none"}, "notes_on_the_results": {"notes": ["The free electrons' plasma energy is 3.82 eV (4.3 along b, 3.9 at 33° from a and 3.2 at 48° from c). The plasmon is given for light polarised in the direction in which the crystal conducts best. That polarisation's ε₁ first rises through zero at 1.23 eV, but with an ε₂ of 16 that is too damped to count as a plasmon. The lowest zero that is sharp, or has little loss, is the plasmon at 16.47 eV.", "Up to 8 eV, the mean ε₂ of the transitions between bands has a local peak of 6.4 at 6.5 eV. For light polarised in the direction in which the crystal conducts best, the ε₂ of the transitions between bands is already over 1 at 0.3 eV, the lowest energy that is looked at, so no onset is given. A clear window, in which it stays under 1 just above the plasmon, is looked for only where the plasmon lies under 5 eV.", "At 633 nm, by axis, ε is −0.29 + 24i at 25° from a, 3.1 + 22i at 40° from c and 8.1 + 24i along b. Depending on the polarisation, the reflectance runs from 52 to 57%, a contrast of 4 points by the unrounded values.", "The absorption of a small sphere of it in water has no strong, clear peak between 0.5 and 5 eV, but rises to 76 μm² per μm³ by 5 eV. The sphere's plasmon needs ε₁ near −3.5 and a small ε₂.", "From 4.78 eV to 6.55 eV, ε₁ is negative for one polarisation and positive for another, and that is the widest of several such stretches. But to count as hyperbolic it has to be larger in size than ε₂ in both, and no such range is 0.05 eV wide. Within that stretch it comes nearest at 5.88 eV, where ε is −2.3 + 6.1i at 36° from a and 1.8 + 4.9i at 51° from c.", "The remaining notes are on the crystal's structure and ground state.", "The crystal lies 22 meV per atom above another structure of this formula, a measured one (COD 9012265) in space group P2_13."]}, "run_times": {"this_property": ["r²SCAN+rVV10 single point with independent-particle optics (12 atoms, 200 k-points, 203 bands, k·p interpolation between the k-points): 58 s on 16 vCPUs (AMD EPYC)."]}}